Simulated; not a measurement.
{"formula": "Li2PtF6", "space_group": "P4_2/mnm", "property": "elastic stiffness", "method": {"name": "r²SCAN, from the stresses under strains of about 1% with the atoms relaxed, at 0 K", "program": "dft", "known_error": "In our tests of r²SCAN on semiconductors and insulators without moments, the bulk modulus was typically 6% from the measured one (167 crystals), and the shear modulus 4%, mostly too high (57)."}, "notes": ["The constants are the independent ones, in Voigt's notation, with x along a and y in the plane of a and b.", "The first three moduli are a polycrystal's, as Hill's means of Reuss's and Voigt's bounds, and they give the sound speeds and the Debye temperature. The hydrostatic bulk modulus is a single crystal's, in the limit of zero pressure. The minimum conductivity is Cahill's estimate of what vibrations alone would carry in the same solid fully disordered, at high temperature, and isn't the crystal's.", "An elastically stable crystal can still have unstable vibrations.", "The values leave out spin–orbit coupling.", "The remaining notes are on the crystal's structure and ground state.", "In our tests on compounds of Rh, Ir, Pd, Pt or Au with oxygen or a halogen, the gap in r²SCAN was typically 30 to 50% narrower than HSE06's, which may itself be too wide.", "With spin–orbit coupling a gap in r²SCAN is usually too narrow, so it needn't be nearer the real one than the gap without."], "caution": "Some of these results are doubtful; see the notes after them.", "structure": {"cell": {"a": 4.624, "c": 9.117}, "sites": [["Li", "4e", 0, 0, 0.3366], ["Pt", "2a", 0, 0, 0], ["F", "4f", 0.2973, 0.2973, 0], ["F", "8j", 0.3063, 0.3063, 0.3379]], "relaxed_in": "r²SCAN", "starting_structure": "a calculated one from the Materials Project"}, "values": {"bulk_modulus_GPa": 56.8, "shear_modulus_GPa": 27.1, "young_modulus_GPa": 70.2, "poisson_ratio": 0.29, "elastically_stable": true, "elastic_constants_GPa": {"C11": 76.7, "C12": 57.5, "C13": 33.3, "C33": 111, "C44": 31.3, "C66": 46.7}, "density_g_per_cm3": 5.5, "hydrostatic_bulk_modulus_GPa": 56.8, "bulk_modulus_bounds_GPa": [56.8, 56.9], "shear_modulus_bounds_GPa": [23.0, 31.2], "universal_anisotropy_index": 1.8, "bulk_over_shear_modulus": 2.1, "young_moduli_along_x_y_z_GPa": [32.9, 32.9, 94.0], "linear_compressibilities_along_x_y_z_per_TPa": [6.12, 6.12, 5.36], "longitudinal_sound_speed_km_per_s": 4.11, "transverse_sound_speed_km_per_s": 2.22, "mean_sound_speed_km_per_s": 2.48, "debye_temperature_K": 333, "minimum_lattice_thermal_conductivity_W_per_m_K": 0.97}, "measured": ["Measured on Li2PtF6 (Na2SnF6 type, P21/c): density 5.41 g/cm³ (X-ray).", "Measured on Li2PtF6 (Na2SnF6 type, P21/c): density 5.33 g/cm³ (direct density measurement)."], "ground_state": {"method": "r²SCAN", "program": "dft", "energy_above_hull_meV_per_atom": 0, "magnetic_order": "none"}, "notes_on_the_results": {"notes": ["The crystal is so anisotropic that its polycrystal's shear modulus, and what follows from that, is only a rough guide.", "The remaining notes are on the crystal's structure and ground state.", "The crystal's relaxation began in space group P2_1/c with 18 atoms in the primitive cell, and ended within 0.03 Å of the higher symmetry of space group P4_2/mnm."]}, "run_times": {"this_property": ["r²SCAN relaxation in a fixed cell for the elastic constants, 7 runs (18 atoms, 100 k-points): from 6 s (1 step) to 15 s (5 steps) on 16 vCPUs (AMD EPYC), summing to 80 s."]}}